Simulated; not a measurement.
{"formula": "Sr5Nb4O15", "space_group": "P-3c1", "property": "core-level binding energy in X-ray photoemission", "of": {"line": "O 1s"}, "method": {"name": "HSE06 without the valence electrons' spin–orbit coupling, with a core electron taken out of one atom in a supercell of 144 atoms, and the valence electrons relaxed (ΔSCF)", "program": "dft", "known_error": "In our tests without moments, this calculation in HSE06 missed 25 measured lines of B to Ti by 0.45 eV on average, mostly on the low side."}, "notes": ["The hole leaves the supercell charged. The DFT code adds 0.20 eV for its periodic images, with the electrons' permittivity of 4.1 to 4.7 that it gives in r²SCAN.", "Counted from the valence band's top, an energy tells as much of that top as of the atom's charge, and a spectrum that is counted from the Fermi level would lie higher.", "The sites of O are numbered as the structure lists them, and a value without a site is the mean over its atoms.", "The energies are the calculation's own, with no measured line to set their scale. In the supercell, the DFT code's search for a lower state of the electrons was off. Satellites, vibrations and surfaces are left out.", "The remaining notes are on the crystal's structure and ground state.", "In a wide-gap oxide of Ti, V, Nb, Ta, Mo or W, the gap in r²SCAN is typically 0 to 15% below the measured edge of absorption, by our tests."], "values": {"binding_energy_from_the_valence_band_top_eV": 526.23, "binding_energy_from_the_valence_band_top_by_site_eV": {"O1": 526.36, "O2": 526.0, "O3": 526.39}, "counted_from": "the valence band's top"}, "structure": {"cell": {"a": 5.671, "c": 22.955}, "sites": [["Sr", "2a", 0, 0, 0.25], ["Sr", "4d", "1/3", "2/3", 0.0297], ["Sr", "4d", "1/3", "2/3", 0.3584], ["Nb", "4c", 0, 0, 0.0906], ["Nb", "4d", "1/3", "2/3", 0.1972], ["O", "6f", 0.4571, 0, 0.25], ["O", "12g", 0.1025, 0.3322, 0.4444], ["O", "12g", 0.12, 0.3321, 0.6539]], "relaxed_in": "r²SCAN", "starting_structure": "a measured one from the Crystallography Open Database"}, "ground_state": {"method": "r²SCAN", "program": "dft", "energy_above_hull_meV_per_atom": 0, "magnetic_order": "none"}, "notes_on_the_results": {"notes": ["The same calculation in plain r²SCAN gives a mean of 527.60 eV. Part of that difference is the core's own, and alike in all of the element's crystals."]}, "run_times": {"this_property": ["HSE06 single point (48 atoms, 12 k-points): 58 s on 16 vCPUs (AMD EPYC).", "r²SCAN DFPT permittivity and Born charges with their ground state (48 atoms, 16 k-points, further k-points of its own for the field's response): 2.1 min on 16 vCPUs (AMD EPYC).", "pydefect, image-charge correction: 1 s on 4 vCPUs (Intel Xeon).", "HSE06 ΔSCF core-level binding energy from a ground state and a spin-polarised core-hole run, 3 runs (144 atoms, 4 k-points): 53 min to 1.8 h each on 32 vCPUs (Intel Xeon), summing to 4.0 h.", "r²SCAN single point (48 atoms, 12 k-points): 15 s on 4 vCPUs (AMD EPYC).", "r²SCAN ΔSCF core-level binding energy from a ground state and a spin-polarised core-hole run, 3 runs (144 atoms, 4 k-points): 2.8 to 4.2 min each on 16 vCPUs (AMD EPYC), summing to 11 min.", "Together these used 132 vCPU-hours."]}}